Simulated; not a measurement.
{"title": "Selective deposition: binding and first reactions of SiMe₃(NMe₂) [(dimethylamino)trimethylsilane] on amorphous Si₃N₄ with 4.3 NH₂ and 4.3 NH per nm²", "notation": "A star marks what is bound to the surface. Me is methyl and NMe₂ is dimethylamido.", "series": [{"series": "Selective deposition: SiMe₃(NMe₂) [(dimethylamino)trimethylsilane] on each surface", "what_changes": "the surface"}, {"series": "Selective deposition: each inhibitor on amorphous Si₃N₄ with 4.3 NH₂ and 4.3 NH per nm²", "what_changes": "the inhibitor"}], "method": {"slab": "The slab was cut from a glass that learned NEP potentials quenched from the melt, and that r²SCAN+rVV10 relaxed to zero stress. Its lower part is held, and the cut bonds there are capped with H. The learned PET-MAD-S 1.6 annealed both the glass and the slab's top, and r²SCAN+rVV10 then chose among several forms. For this record DFT relaxed all but the 39 held atoms of the slab's 105 (Si₃₁N₄₆H₂₈), in a periodic cell of 10.73 by 10.87 Å at 87° (1.16 nm²) that is 30 Å high.", "dft": "Plane-wave PAW DFT, with a cutoff of 510 eV (around which the plane waves fade out), the Γ point alone, Gaussian smearing of 0.01 eV and a dipole correction. Each gas is one molecule in a box, at the same cutoff. Structures were converged on r²SCAN+rVV10's own forces, to 0.03 eV/Å unless a doubt says otherwise, by our optimiser, in which a learned potential only chooses the next point. Each energy is then a single point with a search for lower electronic states, magnetic ones included. The values in HSE06-D3(BJ), optB88-vdW, rev-vdW-DF2 and ωB97M-V are such single points on r²SCAN+rVV10's structures, and not those methods' own minima or saddles.", "search_for_poses": "Poses of the whole molecule were proposed by the learned potential PET-MAD-S 1.6.0 and another learned potential, from 240 starts and by brief heating. DFT relaxed 7 of the lowest. The bound state is the lowest that stayed whole, of those and of the reactions' own starts, and a lower one may exist.", "search_for_reactions": "The sorts of reaction were chosen by rule, from the molecule's groups and the face's sites. Each was searched with the potential PET-MAD (PET-MAD-S 1.6, learned from r²SCAN without spin), with D3(BJ) added, from many docked starts at a few sites of each kind and from the lowest poses, by climbing from half-made bonds and by driving them. A second search with a learned potential proposed further paths. DFT followed the likeliest paths of the likeliest sorts, going by their tops and by how firmly their products are held. A product is its own path's, and a lower one may lie at another site. A saddle has a negative curvature in DFT, and was followed down on both sides. No barrier was searched for between the gas, the bound state and a path's own start. A lower path, or another reaction altogether, may exist.", "warnings": "The optimiser's points go through the program's interface for dynamics, which can warn of a trajectory's energy whenever the search jumps to an unrelated structure. A real change of electronic state at a given structure shows against its single point, and is then listed as a doubt.", "states": "All of these are r²SCAN+rVV10's, unless a key names another method. An atom's number is its place in the cell, and a bonded neighbour is any atom within about 1.3 times the sum of the covalent radii, which at a saddle can be a mere contact. Energies count from the surface before the step, with any arriving gas far away. An imaginary wavenumber is from DFT's curvature along a direction that the optimiser's model gave, so its size is a lower limit. A slab's gap and edges are those of the whole thin slab at its k-points, surface states and underside included, so they aren't the material's own. Where a molecule has no bound empty level, its LUMO is a state of its box. The dipole is the whole cell's, and is positive where its positive end is on top. Lists of vibrations hold the other atoms still, and so can give a smaller imaginary one. Positions are those of the molecule and the atoms that hold it, with the vacuum along +z."}, "known_errors": ["This method's transition states missed our check against measurements: r²SCAN+rVV10 put 18 of 19, mostly of small molecules on silicon and metals, lower against the gas than experiments do, and was off by 0.38 eV on average (76% of their mean size, or 3.7 decades in a rate at 250 °C), and rev-vdW-DF2 by 0.30 eV (59%). A second check judged r²SCAN+rVV10's mean errors by pass marks that we fixed beforehand. Its measurements are mostly of small molecules, and its desorptions mostly of weakly bound ones, near 200 K. The 55 free-energy barriers to desorption from metals were 22% off, mostly too high, which passes, but is no better than guessing one value for all (rev-vdW-DF2 was 30% off, mostly too low, and misses). Without Au and Ag r²SCAN+rVV10's error is 32%, which would miss. The 31 on bare oxides and graphite were 18% off, which passes (rev-vdW-DF2 was 29% off, and misses). The 20 prefactors of desorption were 1.5 decades off, mostly too high, which only just passes, but is no better than guessing one value for all. The 16 free-energy barriers to a first reaction on metals were 26% off, mostly too low, which misses (rev-vdW-DF2 was 26% off, mostly too low, and misses). The 14 free-energy barriers to a layer's decomposition on metals were 51% off, mostly too high, which misses, and is no better than guessing one value for all (rev-vdW-DF2 was 50% off, and misses). The worst was four times too high, in a perfect layer that left its fragments no free site, and 3 more layers gave no value. The 10 chances that a precursor reacts at a collision were 4.2 decades off, too high in 8, which misses, and is no better than guessing one value for all (rev-vdW-DF2 was 4.0 decades off, too high in 8, and misses). About half of those references are our estimates from the dose that saturates a face, whereas the calculation is for its best site. The 12 chances that H₂ or CH₄ reacts at a collision with a metal were 1.6 decades off, too high in 12, which passes (rev-vdW-DF2 was 1.0 decades off, too high in 10, and passes). The 43 full layers' densities were 27% off, which misses. On metals the outcome was right for 42 of 43 molecules that react on heating, and 18 of 27 that leave whole, which misses. Another 5 of its slowest cases hadn't ended. No rate was checked for a precursor of Mo, Ru or Hf, on a native oxide, or for any precursor on a layer.", "In r²SCAN+rVV10, 39 bound states moved by 0.02 eV on average (1% of the binding), and by 0.2 eV at most. The tops of 34 fastest reactions moved by 0.11 eV (11% of the barrier): four were lower by 0.1 to 0.5 eV, and three were higher, the worst by 0.8 and 1.2 eV. Once a slower reaction's top fell by 0.5 eV, which made it the fastest. Both searches share their potentials and their rules for sites, so they can miss the same path.", "Outside the rates, energies are electronic ones, extrapolated to no smearing, with no zero-point, thermal or entropy terms and no spin–orbit coupling. They hold for this slab and coverage, and the slab's size wasn't varied for this case.", "The face is one ideal slab, without steps, defects or impurities other than any that its description names, and it carries one such molecule in each cell.", "These are calculated steps on ideal slabs, and no forecast of whether or where a film grows, even where the methods agree. A rule that we built on such steps called 22 of 50 published cases of selective deposition rightly (44%), where always saying “no selectivity” gets 25.", "The Si₃N₄ slab isn't in its lowest form. The values here count from the slab as it was prepared, unless they say otherwise."], "doubts": ["This is one patch of 1.2 nm² of one glass, whose sites differ from each other and from other patches'. Its top has tetrahedra that share an edge, which may be unusually reactive."], "binding": {"value": {"quantity": "adsorption energy, which is negative where it binds. With its sign turned it's the barrier to desorption, if none lies in the way of adsorption", "eV": {"r²SCAN+rVV10": -0.71, "HSE06-D3(BJ)": -0.76, "optB88-vdW": -0.85, "rev-vdW-DF2": -0.63, "ωB97M-V": -0.79}, "agreement": "The slab's 5 methods with dispersion agree on the sign, and span 0.22 eV, or 31% of r²SCAN+rVV10's value."}, "relaxed_poses_above_the_lowest_in_r²SCAN+rVV10_eV": "0.00, 0.00, 0.00, 0.04, 0.14, 0.14, 0.17. These are the relaxations' own energies, before any search for a lower magnetic state.", "held_by": "1 hydrogen bond between its N and the face's H", "shortest_distances_Å": {"its N to the face's H": 2.12}, "states": {"the surface alone": {"bonded_neighbours_Å": {"H102": "N100 1.01"}, "bader_charges_e": {"H102": 0.38}, "gap_eV": {"r²SCAN+rVV10": 3.77, "HSE06-D3(BJ)": 4.4}, "band_edges_from_the_vacuum_eV": {"r²SCAN+rVV10": {"highest_filled": -4.53, "lowest_empty": -0.76}, "HSE06-D3(BJ)": {"highest_filled": -5.15, "lowest_empty": -0.75}}, "dipole_e_Å": 0.48}, "the free molecule": {"bonded_neighbours_Å": {"Si106": "N120 1.73, C107 1.87, C111 1.87, C115 1.88", "C119": "H122 1.09, H123 1.10, H124 1.10, N120 1.45", "N120": "C119 1.45, C121 1.45, Si106 1.73"}, "bader_charges_e": {"Si106": 3.02, "C119": 0.4, "N120": -1.51}, "homo_lumo_gap_eV": {"r²SCAN+rVV10": 4.76, "HSE06-D3(BJ)": 5.12}}, "the bound molecule": {"bonded_neighbours_Å": {"H102": "N100 1.02", "Si106": "N120 1.76, C111 1.87, C107 1.87, C115 1.87", "C119": "H122 1.09, H123 1.10, H124 1.10, N120 1.46", "N120": "C121 1.46, C119 1.46, Si106 1.76"}, "bader_charges_e": {"H102": 0.42, "Si106": 3.01, "C119": 0.37, "N120": -1.49, "sum over the atoms from the gas": 0.01}, "gap_eV": {"r²SCAN+rVV10": 3.72, "HSE06-D3(BJ)": 4.25}, "dipole_e_Å": 0.6}}, "vibrations": {"method": "r²SCAN+rVV10, harmonic, with imaginary wavenumbers written as negative", "moving_atoms": "C5H16NSi", "zero_point_energy_less_the_reactants_eV": 0.05, "wavenumbers_per_cm": [3312, 3106, 3104, 3096, 3094, 3092, 3091, 3084, 3082, 3014, 3013, 3007, 3004, 3001, 2940, 2918, 1518, 1498, 1489, 1475, 1469, 1459, 1456, 1451, 1443, 1442, 1439, 1433, 1281, 1276, 1269, 1265, 1259, 1170, 1161, 1118, 1074, 972, 870, 863, 852, 778, 757, 695, 692, 686, 673, 653, 583, 387, 344, 332, 269, 257, 244, 214, 209, 198, 184, 169, 154, 143, 120, 91, 61, 49, 45, 34, 18]}, "positions_Å": "N100 6.98 7.47 14.01; H102 7.04 8.25 14.66; Si106 8.27 9.61 17.02; C107 9.06 7.94 16.76; H108 9.24 7.75 15.70; H109 10.03 7.92 17.27; H110 8.47 7.11 17.15; C111 9.35 10.92 16.26; H112 10.34 10.84 16.72; H113 8.98 11.93 16.45; H114 9.47 10.78 15.18; C115 8.09 9.93 18.86; H116 9.06 9.95 19.35; H117 7.49 9.16 19.34; H118 7.60 10.89 19.05; C119 5.71 8.68 16.73; N120 6.70 9.63 16.23; C121 6.07 10.93 16.00; H122 6.17 7.71 16.91; H123 4.91 8.53 15.98; H124 5.23 9.02 17.66; H125 5.24 10.83 15.29; H126 6.79 11.64 15.58; H127 5.65 11.37 16.92"}, "reactions": [{"sort": "exchange of its NMe₂ with the face's N–H", "equation": "N–H* + SiMe₃(NMe₂) → N–SiMe₃* + HNMe₂", "reacting_bonds": {"where_the_path's_search_began": "at an NH₂ bonded to one Si, with that group's own hydrogen", "bonds_to_form": ["H102–N120", "Si106–N100"], "bonds_to_break": ["N100–H102"], "bonds_free_to_break_or_stay": ["Si106–N120"]}, "outcome": "One saddle was found on the path.", "values": [{"quantity": "barrier, from the bound molecule to the highest saddle", "eV": {"r²SCAN+rVV10": 1.38, "HSE06-D3(BJ)": 1.37, "optB88-vdW": 1.37, "rev-vdW-DF2": 1.32, "ωB97M-V": 1.45}, "agreement": "The slab's 5 methods with dispersion span 0.13 eV, or 9% of r²SCAN+rVV10's value."}, {"quantity": "energy of the highest saddle, from the reactants apart", "eV": {"r²SCAN+rVV10": 0.67, "HSE06-D3(BJ)": 0.61, "optB88-vdW": 0.52, "rev-vdW-DF2": 0.69, "ωB97M-V": 0.66}, "agreement": "The slab's 5 methods with dispersion agree on the sign, and span 0.17 eV, or 25% of r²SCAN+rVV10's value."}, {"quantity": "reaction energy with all the products on the surface, from the reactants apart", "eV": {"r²SCAN+rVV10": -0.91, "HSE06-D3(BJ)": -1.07, "optB88-vdW": -1.01, "rev-vdW-DF2": -0.78, "ωB97M-V": -0.99}, "agreement": "The slab's 5 methods with dispersion agree on the sign, and span 0.29 eV, or 32% of r²SCAN+rVV10's value."}, {"quantity": "reaction energy with the by-product in the gas, from the reactants apart", "eV": {"r²SCAN+rVV10": -0.42, "HSE06-D3(BJ)": -0.54, "optB88-vdW": -0.43, "rev-vdW-DF2": -0.34, "ωB97M-V": -0.44}, "agreement": "The slab's 5 methods with dispersion agree on the sign, and span 0.20 eV, or 48% of r²SCAN+rVV10's value."}, {"quantity": "desorption energy of the by-product, which includes the surface's relaxation afterwards, with no barrier searched for", "eV": {"r²SCAN+rVV10": 0.5, "HSE06-D3(BJ)": 0.53, "optB88-vdW": 0.59, "rev-vdW-DF2": 0.45, "ωB97M-V": 0.55}, "agreement": "The slab's 5 methods with dispersion agree on the sign, and span 0.14 eV, or 28% of r²SCAN+rVV10's value."}], "states": [{"state": "the path's start", "is": "a minimum", "energy_eV": -0.68, "lengths_Å": {"H102–N120": 2.13, "Si106–N100": 3.84, "N100–H102": 1.02, "Si106–N120": 1.75}, "bonded_neighbours_Å": {"N100": "H101 1.01, H102 1.02, Si64 1.70", "H102": "N100 1.02", "Si106": "N120 1.75, C107 1.86, C111 1.87, C115 1.88", "N120": "C119 1.46, C121 1.46, Si106 1.75"}, "bader_charges_e": {"N100": -1.61, "H102": 0.43, "Si106": 3.01, "N120": -1.5, "sum over the atoms from the gas": 0.0}, "gap_eV": {"r²SCAN+rVV10": 3.8, "HSE06-D3(BJ)": 4.42}, "dipole_e_Å": 0.42}, {"state": "the saddle", "is": "a saddle", "energy_eV": 0.67, "lengths_Å": {"H102–N120": 1.1, "Si106–N100": 2.41, "N100–H102": 1.58, "Si106–N120": 1.89}, "angles_deg": {"N100–H102–N120": 137, "Si106–N120–H102": 90, "H102–N100–Si106": 62, "N120–Si106–N100": 70}, "imaginary_wavenumber_per_cm": 195, "bonded_neighbours_Å": {"N100": "H101 1.02, Si64 1.68", "H102": "N120 1.10", "Si106": "C111 1.87, C107 1.88, C115 1.90, N120 1.89", "N120": "H102 1.10, C121 1.47, C119 1.47, Si106 1.89"}, "bader_charges_e": {"N100": -1.78, "H102": 0.51, "Si106": 2.96, "N120": -1.38}, "gap_eV": {"r²SCAN+rVV10": 3.61, "HSE06-D3(BJ)": 4.21}, "dipole_e_Å": 0.52}, {"state": "the path's end", "is": "a minimum", "energy_eV": -0.91, "lengths_Å": {"H102–N120": 1.02, "Si106–N100": 1.75, "N100–H102": 3.35, "Si106–N120": 3.74}, "bonded_neighbours_Å": {"N100": "H101 1.02, Si64 1.71, Si106 1.75", "H102": "N120 1.02", "Si106": "N100 1.75, C115 1.87, C111 1.87, C107 1.87", "N120": "H102 1.02, C119 1.45, C121 1.45"}, "bader_charges_e": {"N100": -2.03, "H102": 0.36, "Si106": 3.02, "N120": -1.06}, "gap_eV": {"r²SCAN+rVV10": 3.96, "HSE06-D3(BJ)": 4.7}, "dipole_e_Å": 0.21}, {"state": "the surface after the step", "is": "a minimum", "lengths_Å": {"Si106–N100": 1.74}, "bonded_neighbours_Å": {"N100": "H101 1.02, Si64 1.71, Si106 1.74", "Si106": "N100 1.74, C111 1.87, C115 1.87, C107 1.87"}, "bader_charges_e": {"N100": -2.03, "Si106": 3.02}, "gap_eV": {"r²SCAN+rVV10": 3.91, "HSE06-D3(BJ)": 4.59}, "band_edges_from_the_vacuum_eV": {"r²SCAN+rVV10": {"highest_filled": -4.81, "lowest_empty": -0.9}, "HSE06-D3(BJ)": {"highest_filled": -5.44, "lowest_empty": -0.85}}, "dipole_e_Å": 0.3}, {"state": "the leaving gas", "is": "a molecule of C₂H₇N", "lengths_Å": {"H102–N120": 1.01}, "bonded_neighbours_Å": {"H102": "N120 1.01", "N120": "H102 1.01, C121 1.45, C119 1.45"}, "bader_charges_e": {"H102": 0.34, "N120": -1.03}, "homo_lumo_gap_eV": {"r²SCAN+rVV10": 5.14, "HSE06-D3(BJ)": 5.59}}], "vibrations_at_its_top": {"method": "r²SCAN+rVV10, harmonic, with imaginary wavenumbers written as negative", "moving_atoms": "C5H17N2Si", "zero_point_energy_less_the_reactants_eV": 0.03, "wavenumbers_per_cm": [3436, 3119, 3117, 3105, 3101, 3096, 3093, 3091, 3090, 3082, 3073, 3020, 3015, 3012, 3011, 3001, 2314, 1607, 1505, 1494, 1487, 1473, 1460, 1460, 1456, 1450, 1449, 1442, 1439, 1421, 1273, 1266, 1263, 1261, 1185, 1143, 1088, 1058, 1017, 982, 906, 860, 854, 814, 792, 747, 718, 710, 700, 652, 626, 546, 501, 432, 355, 345, 317, 286, 275, 244, 235, 224, 219, 213, 186, 169, 165, 132, 115, 92, 79, 46, 29, 25, -205]}, "positions_Å": {"the saddle": "Si64 7.87 7.47 12.62; N100 6.97 7.44 14.04; H101 6.32 6.66 13.95; H102 6.06 8.56 14.69; Si106 7.10 7.73 16.42; C107 6.72 5.90 16.44; H108 7.46 5.37 15.83; H109 6.73 5.50 17.45; H110 5.74 5.68 16.00; C111 8.84 8.31 16.04; H112 9.39 7.46 15.65; H113 9.35 8.70 16.92; H114 8.86 9.06 15.25; C115 6.87 8.21 18.25; H116 7.07 9.27 18.45; H117 7.58 7.64 18.85; H118 5.87 7.98 18.64; C119 4.36 8.39 15.90; N120 5.75 8.84 15.70; C121 5.89 10.28 15.97; H122 4.23 7.42 15.43; H123 3.69 9.10 15.42; H124 4.13 8.32 16.97; H125 6.92 10.59 15.82; H126 5.60 10.51 17.00; H127 5.25 10.83 15.28", "the surface after the step": "Si64 7.89 7.49 12.58; N100 7.00 7.50 14.04; H101 6.12 8.00 14.01; Si106 7.45 7.14 15.68; C107 6.89 5.43 16.19; H108 7.50 4.66 15.70; H109 7.00 5.28 17.27; H110 5.85 5.25 15.93; C111 9.30 7.23 15.88; H112 9.80 6.53 15.19; H113 9.59 6.95 16.90; H114 9.68 8.23 15.67; C115 6.61 8.41 16.76; H116 6.94 9.42 16.52; H117 6.80 8.23 17.82; H118 5.52 8.38 16.62"}}], "rates": {"about": "Rates are by transition-state theory, from each named method's energies on r²SCAN+rVV10's structures, with a value for each temperature. The spread is the range of the methods' logarithms. rev-vdW-DF2 and optB88-vdW are close kin, so their agreement shows little. Gases are ideal, with their translation, rigid rotation, symmetry number and spin. Calculated vibrations are r²SCAN+rVV10's harmonic ones, of the whole molecule and of the surface's light atoms that it engages. A small imaginary one counts as real, and any under 50 cm⁻¹ is raised to that. Every site is taken to cover 0.2 nm², to match the calculated one, to ignore its neighbours and to trap each molecule that strikes it while it's empty. Desorption follows from that by detailed balance. “At once” marks a constant over kT/h, about 10¹³ s⁻¹, where this theory fails and no spread is given. A reaction's rate is how fast an unreacted site is converted for good, if that were its only reaction. A product can fall back until its by-product leaves, or until a further step uses it up, which is assumed to take a second. Only the time that a site spends unreacted is counted, so a rate can exceed that step's. The rate includes the wait for a molecule, so it can't exceed the collisions, and methods that all reach that limit may still differ on the barrier. Tunnelling, other conformers and a weakly bound molecule's free gliding are left out, so the spread isn't the whole error. These are single steps on an ideal face, and not rates of growth.", "celsius": [150, 250, 350, 450], "gas_pressure_Pa": 10, "log10_collisions_with_a_site_per_second": [4.4, 4.3, 4.3, 4.3], "the_whole_molecule": {"vibrations": "calculated", "entropy_of_adsorption_J_per_mol_K_at_250_C_and_1_bar": -184, "desorption": {"log10_prefactor_per_second_at_250_C": 17.7, "arrhenius_activation_energy_eV_at_250_C": {"r²SCAN+rVV10": 0.6, "rev-vdW-DF2": 0.52, "optB88-vdW": 0.74, "HSE06-D3(BJ)": 0.65, "ωB97M-V": 0.67}, "log10_rate_constant_per_second": {"r²SCAN+rVV10": [10.6, 12.0, 12.9, "at once"], "rev-vdW-DF2": [11.5, 12.8, "at once", "at once"], "optB88-vdW": [9.0, 10.7, 11.8, 12.6], "HSE06-D3(BJ)": [10.0, 11.5, 12.5, "at once"], "ωB97M-V": [9.7, 11.3, 12.3, 13.0], "spread": [2.5, 2.1, null, null]}}, "log10_share_of_sites_taken_if_it_did_not_react": {"r²SCAN+rVV10": [-6.3, -7.7, -8.6, -9.3], "rev-vdW-DF2": [-7.2, -8.4, -9.2, -9.8], "optB88-vdW": [-4.6, -6.3, -7.5, -8.3], "HSE06-D3(BJ)": [-5.6, -7.2, -8.2, -8.9], "ωB97M-V": [-5.4, -7.0, -8.0, -8.8], "spread": [2.6, 2.1, 1.7, 1.5]}}, "reactions": [{"equation": "N–H* + SiMe₃(NMe₂) → N–SiMe₃* + HNMe₂", "vibrations": "calculated", "over_its_transition_state_from_the_bound_molecule": {"log10_prefactor_per_second_at_250_C": 11.4, "arrhenius_activation_energy_eV_at_250_C": {"r²SCAN+rVV10": 1.34, "rev-vdW-DF2": 1.28, "optB88-vdW": 1.33, "HSE06-D3(BJ)": 1.34, "ωB97M-V": 1.41}, "log10_rate_constant_per_second": {"r²SCAN+rVV10": [-4.6, -1.5, 0.5, 2.0], "rev-vdW-DF2": [-3.9, -1.0, 1.0, 2.5], "optB88-vdW": [-4.5, -1.4, 0.6, 2.1], "HSE06-D3(BJ)": [-4.5, -1.5, 0.6, 2.1], "ωB97M-V": [-5.4, -2.2, 0.0, 1.6], "spread": [1.5, 1.2, 1.0, 0.9]}}, "log10_reverse_rate_constant_per_second": {"r²SCAN+rVV10": [-7.1, -3.6, -1.3, 0.4], "rev-vdW-DF2": [-5.8, -2.6, -0.4, 1.2], "optB88-vdW": [-6.5, -3.1, -0.9, 0.8], "HSE06-D3(BJ)": [-8.3, -4.6, -2.1, -0.3], "ωB97M-V": [-8.0, -4.3, -1.8, -0.1], "spread": [2.5, 2.0, 1.7, 1.5]}, "desorption_of_its_by_product": {"log10_prefactor_per_second_at_250_C": 16.0, "arrhenius_activation_energy_eV_at_250_C": {"r²SCAN+rVV10": 0.39, "rev-vdW-DF2": 0.34, "optB88-vdW": 0.48, "HSE06-D3(BJ)": 0.42, "ωB97M-V": 0.44}, "log10_rate_constant_per_second": {"r²SCAN+rVV10": [11.4, 12.3, 12.9, "at once"], "rev-vdW-DF2": [12.0, 12.8, "at once", "at once"], "optB88-vdW": [10.3, 11.4, 12.1, 12.6], "HSE06-D3(BJ)": [11.0, 12.0, 12.6, 13.0], "ωB97M-V": [10.7, 11.7, 12.4, 12.9], "spread": [1.7, 1.4, null, null]}}, "log10_chance_that_a_colliding_molecule_reacts_before_it_leaves": {"r²SCAN+rVV10": [-15.2, -13.5, -12.4, -11.5], "rev-vdW-DF2": [-15.4, -13.7, -12.5, -11.6], "optB88-vdW": [-13.4, -12.1, -11.2, -10.5], "HSE06-D3(BJ)": [-14.5, -13.0, -11.9, -11.1], "ωB97M-V": [-15.1, -13.5, -12.3, -11.5], "spread": [2.0, 1.6, 1.3, 1.1]}, "log10_rate_per_site_per_second": {"r²SCAN+rVV10": [-10.9, -9.2, -8.1, -7.3], "rev-vdW-DF2": [-11.1, -9.4, -8.2, -7.4], "optB88-vdW": [-9.0, -7.8, -6.9, -6.2], "HSE06-D3(BJ)": [-10.2, -8.7, -7.6, -6.8], "ωB97M-V": [-10.8, -9.1, -8.0, -7.2], "spread": [2.1, 1.6, 1.3, 1.2]}}]}, "run_times": ["placing of the adsorbate's starts, by geometry alone: 3 s on 4 vCPUs (AMD EPYC).", "relaxations with a learned potential, and not DFT, 2 runs (127 atoms): 1 to 51 s each on one shared H100.", "anneals by molecular dynamics, and relaxations with a learned potential, and not DFT, 2 runs (117 to 127 atoms): 32 to 33 s each on one shared H100.", "search for poses with the learned potential PET-MAD-S 1.6.0 and D3 (127 atoms): 2,193 s on 16 vCPUs (AMD EPYC).", "r²SCAN+rVV10 relaxation, with the learned potential PET-MAD choosing the steps, 12 runs (105 to 127 atoms): 29 to 84 s each on 16 vCPUs (AMD EPYC).", "r²SCAN+rVV10 single point, with a search for lower electronic states, 9 runs (105 to 127 atoms): 32 to 54 s each on 16 vCPUs (AMD EPYC).", "r²SCAN+rVV10 relaxation of a molecule in the DFT code, with the learned potential PET-MAD choosing the steps, 2 runs (10 to 22 atoms): 20 to 38 s each on 8 vCPUs (AMD EPYC).", "r²SCAN+rVV10 single point of a molecule in the DFT code, with a search for lower electronic states, 2 runs (10 to 22 atoms): 18 to 36 s each on 8 vCPUs (AMD EPYC).", "search for the step's paths with the learned potential PET-MAD and D3(BJ) (127 atoms): 3,834 s on 16 vCPUs (Intel Xeon).", "first guesses at the step's saddles with the learned potential PET-MAD and D3(BJ) (127 atoms): 438 s on 16 vCPUs (Intel Xeon).", "searches for saddles and their ends with a learned potential, and not DFT, 3 runs (127 atoms): 40 to 173 s each on one shared H100.", "turning groups about their bonds, with no energies: 2 s on 4 vCPUs (AMD EPYC).", "checks of the proposed structures with the learned potential PET-MAD and D3(BJ) (127 atoms): 256 s on 8 vCPUs (AMD EPYC).", "r²SCAN+rVV10 search for saddles and their ends in the DFT code, with the learned potential PET-MAD choosing the steps (127 atoms): 885 s on 16 vCPUs (AMD EPYC).", "rev-vdW-DF2 single point of a molecule in the DFT code, with a search for lower electronic states, 2 runs (10 to 22 atoms): 12 to 27 s each on 8 vCPUs (AMD EPYC).", "optB88-vdW single point of a molecule in the DFT code, with a search for lower electronic states, 2 runs (10 to 22 atoms): 17 to 24 s each on 8 vCPUs (AMD EPYC).", "HSE06-D3(BJ) single point of a molecule in the DFT code, with a search for lower electronic states (22 atoms): 15 s on one H200.", "ωB97M-V single point of a molecule in the DFT code, with a search for lower electronic states (22 atoms): 21 s on one H200.", "HSE06-D3(BJ) single point of a molecule in the DFT code, with a search for lower electronic states (10 atoms): 19 s on 8 vCPUs (AMD EPYC).", "ωB97M-V single point of a molecule in the DFT code, with a search for lower electronic states (10 atoms): 45 s on 8 vCPUs (AMD EPYC).", "rev-vdW-DF2 single point, with a search for lower electronic states, 2 runs (105 to 127 atoms): 24 to 30 s each on 16 vCPUs (AMD EPYC).", "optB88-vdW single point, with a search for lower electronic states, 2 runs (105 to 127 atoms): 27 to 28 s each on 16 vCPUs (AMD EPYC).", "HSE06-D3(BJ) single point, with a search for lower electronic states, 2 runs (105 to 127 atoms): 12 to 14 s each on one H200.", "ωB97M-V single point, with a search for lower electronic states, 2 runs (105 to 127 atoms): 26 to 33 s each on one H200.", "rev-vdW-DF2 single points on 4 structures in the DFT code, with a search for lower electronic states (127 atoms): 110 s on 16 vCPUs (AMD EPYC).", "optB88-vdW single points on 4 structures in the DFT code, with a search for lower electronic states (127 atoms): 113 s on 16 vCPUs (AMD EPYC).", "HSE06-D3(BJ) single points on 4 structures in the DFT code, with a search for lower electronic states (127 atoms): 45 s on one H200.", "ωB97M-V single points on 4 structures in the DFT code, with a search for lower electronic states (127 atoms): 110 s on one H200.", "r²SCAN+rVV10 force constants by finite differences in the DFT code, 10 runs (105 to 127 atoms): 51 to 968 s each on 16 vCPUs (AMD EPYC, Intel Xeon).", "r²SCAN+rVV10 force constants by finite differences in the DFT code, 2 runs (10 to 22 atoms): 201 to 1,002 s each on 8 vCPUs (AMD EPYC)."]}